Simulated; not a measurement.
{"material": "P2₁3 CoSi(111) on P6₃/mmc Mg(0001)", "family": "joints between two conductors", "design": {"substrate": "Mg", "film": "CoSi", "fit": 1}, "method": "One abrupt interface between two stoichiometric slabs in vacuum, at 0 K, with the film strained to the substrate. Indices are on the axes of each space group's standard setting. Each crystal was relaxed beforehand in r²SCAN+rVV10 in VASP. The learned potential PET-MAD ranked its faces and endings, and with D3 chose the arrangement, and but for magnetic metals and some other magnets set the film's thinning and inner displacements and each slab's far face, which DFT holds as they are. r²SCAN+rVV10 in our DFT code (PAW, 480 eV, dipole correction) relaxed up to 6 Å on each side of the interface, and the same atoms of each slab alone, for up to three pairs of endings. The values are those of the pair with the highest work of separation less the cost of its two cuts, which is the potential's less what the bare slabs gain in DFT.", "check_against_measurements": {"summary": "The works were compared with published values for 30 pairs. The 6 pairs of solid elements, whose values rest on estimated surface energies, were 0.27 J/m² off (root mean square), but the 24 of a metal on a carbide, nitride or boride, mostly measured as liquid drops and then raised by 28% (the median by which the solid metals' calculated surface energies exceed their liquids' measured surface tensions), were 1.3 J/m² too high on average, and their differences hardly beat predicting none (1.15 against 1.26 J/m²). The work functions of 41 faces, nearly all of elements, were 0.31 eV off, and 0.11 eV too low on average. Works between other compounds, and the distance, are unchecked. About a fifth of the library was added after this comparison: most of its magnets, ordered alloys and semimetals, every crystal of over 24 atoms, and those with Pr, Nd or a noble gas.", "properties": {"work of separation": {"bar": "missed, with an error in a change of 1.18 J/m², against a bar of 0.45 and 1.44 for predicting no change", "least_change_taken_as_resolved": "1.45 J/m²"}, "contact potential": {"bar": "missed, with an error in a change of 0.41 eV, against a bar of 0.30 and 0.82 for predicting no change", "least_change_taken_as_resolved": "0.45 eV"}}}, "warnings": ["Nothing tests how far the two crystals would react in time, or whether this interface could be grown. Other faces, endings or oxygen contents can give very different values."], "substrate": {"formula": "Mg", "space_group": "P6_3/mmc", "lattice_lengths_A": [3.142, 3.142, 5.236], "face": "(0001)", "cells_in_the_ending": 1, "outer_planes_before_relaxing": "Mg, Mg at 2.6 Å", "bare_work_function_eV": 3.88}, "film": {"formula": "CoSi", "space_group": "P2_13", "lattice_lengths_A": [4.376, 4.376, 4.376], "face": "(111)", "cells_in_the_ending": 1, "outer_planes_before_relaxing": "Si, Co₃ at 0.8 Å, Si₃ at 1.6 Å, CoSi at 2.4 Å", "on_the_relaxed_bare_face": "each element's outermost atom lies at a depth of 0.0 Å for Si and 0.9 Å for Co", "note": "The lattice lengths are the unstrained crystal's, and the bare levels the strained film's.", "bare_work_function_eV": 5.07}, "fit": "1 cell of CoSi(111) on 4 of Mg(0001), with [01-1] along [11-20], in 34.2 Å² and 60 atoms; the film is strained by +1.5% and +1.5% in the plane and −0.9% along its normal", "values": {"work_of_separation_J_per_m2": 2.59, "shortest_distance_across_A": 2.53, "contact_potential_eV": 1.19}, "standard_errors": {"work_of_separation_J_per_m2": 0.04, "contact_potential_eV": 0.1, "shortest_distance_across_A": 0.04}, "definitions": {"work_of_separation_J_per_m2": "The energy to part the interface into two relaxed slabs, with the film still strained.", "shortest_distance_across_A": "The shortest distance between an atom of the substrate and one of the film.", "contact_potential_eV": "The film's work function less the substrate's, on the bare faces that join.", "standard_errors": "Rough allowances for tied endings, a field in a slab, charge in r²SCAN's bands or a semimetal's gap on the k-mesh. They aren't statistical, and leave out the method's own error."}, "search": ["the learned potential PET-MAD, with D3's dispersion, relaxed 32 placings of 2 pairs of endings, and has a work of separation of 2.77 J/m² for this one", "Mg ends, before relaxing and in one cell of its face, in Mg, Mg at 2.6 Å", "CoSi ends, before relaxing and in one cell of its face, in Si, Co₃ at 0.8 Å, Si₃ at 1.6 Å, CoSi at 2.4 Å", "CoSi is chiral, and the search may have laid it in either hand"], "other_endings": ["in the same DFT with CoSi ending in Co₃, Si₃ at 0.8 Å, CoSi at 1.6 Å, Co₃ at 2.5 Å, which ranks 0.04 J/m² behind: contact potential +0.99 eV and work of separation 2.66 J/m², with a bare work function of 4.87 eV for CoSi and Co–Mg nearest across (its joined cell's furthest atom, of Mg, moved 0.53 Å)", "another pair of endings ties with the first, in this ranking or in the potential's alone, so its values could have come first"], "bonding": "shortest distance across 2.53 Å (Si–Mg, the film's atom first); contacts within 1.17 times their covalent radii and 0.7 Å of both atoms' shortest: Si–Mg 8.8 per nm² at 2.53–2.56 Å, Co–Mg 17.5 per nm² at 2.62–2.78 Å", "structure": {"cell_A": [[6.284, 0.0, 0.0], [-3.142, 5.442, 0.0], [0.0, 0.0, 38.4]], "symbols": "Mg Mg Mg Mg Mg Mg Mg Mg Mg Mg Mg Mg Mg Mg Mg Mg Mg Mg Mg Mg Co Si Si Si Co Co Co Si Co Si Si Si Co Co Co Si Co Si Si Si Co Co Co Si Co Si Si Si Co Co Co Si Co Si Si Si Co Co Co Si", "substrate_atoms": 20, "positions_from_the_learned_potential_A": [[1.57, 0.91, 7.29], [0.0, 1.81, 9.91], [1.57, 0.91, 12.51], [0.02, 1.82, 15.08], [1.58, 0.92, 17.78], [0.0, 3.63, 7.29], [-1.57, 4.53, 9.91], [0.0, 3.63, 12.51], [-1.57, 4.55, 15.1], [-0.08, 3.64, 17.64], [4.71, 0.91, 7.29], [3.14, 1.81, 9.91], [4.71, 0.91, 12.51], [3.13, 1.81, 15.08], [4.77, 1.02, 17.57], [3.14, 3.63, 7.29], [1.57, 4.53, 9.91], [3.14, 3.63, 12.51], [1.58, 4.54, 15.08], [3.21, 3.52, 17.64], [1.64, 0.98, 31.11], [5.82, 0.5, 30.59], [-0.04, 4.83, 30.59], [2.28, 3.04, 30.59], [3.9, 1.46, 29.81], [0.09, 2.7, 29.81], [-2.21, 4.21, 29.81], [1.64, 0.98, 28.99], [1.64, 4.6, 28.79], [-0.52, 4.04, 28.11], [3.21, 3.01, 28.11], [5.38, 1.32, 28.11], [-2.41, 5.12, 27.32], [3.22, 0.83, 27.32], [0.98, 2.41, 27.32], [1.64, 4.6, 26.53], [-1.5, 2.79, 26.28], [2.63, 2.23, 25.6], [0.06, 1.2, 25.6], [-0.9, 4.93, 25.6], [0.74, 3.3, 24.85], [3.23, 4.47, 24.85], [4.1, 0.6, 24.85], [-1.5, 2.79, 24.03], [1.64, 0.98, 23.79], [5.78, 0.43, 23.11], [0.04, 4.83, 23.11], [2.24, 3.1, 23.11], [3.89, 1.49, 22.36], [0.07, 2.66, 22.36], [-2.17, 4.21, 22.36], [1.64, 0.97, 21.51], [1.64, 4.6, 21.45], [-0.53, 4.05, 20.55], [3.2, 3.01, 20.56], [5.38, 1.31, 20.54], [-2.44, 5.09, 19.89], [3.25, 0.84, 19.88], [0.96, 2.45, 19.89], [1.63, 4.61, 19.27]], "relaxed_positions_A": [[1.57, 0.91, 7.29], [0.0, 1.81, 9.91], [1.57, 0.91, 12.51], [0.03, 1.82, 15.09], [1.59, 0.93, 17.79], [0.0, 3.63, 7.29], [-1.57, 4.53, 9.91], [0.0, 3.63, 12.51], [-1.56, 4.56, 15.11], [-0.09, 3.66, 17.67], [4.71, 0.91, 7.29], [3.14, 1.81, 9.91], [4.71, 0.91, 12.51], [3.14, 1.82, 15.08], [4.8, 1.02, 17.6], [3.14, 3.63, 7.29], [1.57, 4.53, 9.91], [3.14, 3.63, 12.51], [1.59, 4.54, 15.09], [3.21, 3.51, 17.68], [1.63, 0.97, 31.15], [5.81, 0.49, 30.63], [-0.04, 4.83, 30.63], [2.27, 3.03, 30.63], [3.9, 1.46, 29.85], [0.08, 2.69, 29.85], [-2.22, 4.21, 29.85], [1.63, 0.97, 29.03], [1.64, 4.6, 28.83], [-0.53, 4.03, 28.15], [3.2, 3.01, 28.15], [5.37, 1.31, 28.15], [-2.42, 5.11, 27.36], [3.21, 0.83, 27.36], [0.97, 2.41, 27.36], [1.63, 4.6, 26.57], [-1.51, 2.78, 26.32], [2.62, 2.23, 25.64], [0.05, 1.2, 25.64], [-0.91, 4.93, 25.64], [0.73, 3.29, 24.89], [3.22, 4.47, 24.89], [4.1, 0.59, 24.89], [-1.51, 2.78, 24.05], [1.63, 0.97, 23.81], [5.77, 0.43, 23.14], [0.04, 4.82, 23.14], [2.24, 3.1, 23.14], [3.87, 1.5, 22.37], [0.06, 2.64, 22.37], [-2.16, 4.21, 22.38], [1.63, 0.97, 21.53], [1.63, 4.6, 21.5], [-0.51, 4.06, 20.58], [3.17, 3.01, 20.59], [5.38, 1.28, 20.57], [-2.43, 5.07, 19.88], [3.24, 0.85, 19.87], [0.94, 2.43, 19.88], [1.62, 4.6, 19.32]], "largest_force_eV_per_A": 0.015}, "run_times": ["structure search with the learned potential PET-MAD and D3 (60 atoms): 135 s on 16 vCPUs (AMD EPYC).", "r²SCAN+rVV10 relaxation of a slab in our DFT code, 5 runs (20 to 60 atoms): 13 to 137 s each on 16 vCPUs (AMD EPYC).", "r²SCAN+rVV10 single point of a slab in our DFT code, 5 runs (20 to 60 atoms): 10 to 149 s each on 16 vCPUs (AMD EPYC, Intel Xeon)."]}